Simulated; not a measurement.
{"formula": "In3AlAs4", "space_group": "P-43m", "property": "point defect", "of": {"defect": "As vacancy"}, "method": {"name": "HSE06 supercell at one k-point, with the atoms relaxed from where r²SCAN+rVV10 left them after a search in PBEsol, and corrected for its size, with r²SCAN+rVV10's changes of energy in a larger supercell of 96 atoms", "program": "VASP 6.6.1, with our DFT code for the band gap and the permittivities, our DFT code for the step to the valence-band top, and pydefect 0.10.1 for the correction", "known_error": "Seven anion vacancies' levels were 0.5 eV from measured ones on average; those tests had no larger supercell and no relaxation in the hybrid. Any check of this hybrid's levels against measurement, here or in the notes, used r²SCAN's step from the supercell's highest filled level to the valence-band top. None was repeated with the hybrid's own step, which is used here. That step is calculated in our DFT code, and is taken to be the same in VASP."}, "notes": ["Charges from +3 to −3 were calculated, in a supercell of 48 atoms whose images lie 10.3 Å apart. There, at one mean-value k-point, away from Γ, VASP relaxed 19 defect structures with PBEsol, and then, with r²SCAN+rVV10, the best at each charge that the defect held. A relaxation stops, often at its first step in the second functional, once it is predicted to gain under 4 meV more in the first or 8 meV in the second, and that gain is counted. One that runs out of steps may have up to 50 meV left. The size correction (after Kumagai and Oba) uses a static permittivity of 13.6."], "caution": "Some of these results are doubtful; see the notes after them.", "structure": {"cell": {"a": 5.972}, "sites": [["In", "3c", 0, 0.5, 0.5], ["Al", "1a", 0, 0, 0], ["As", "4e", 0.2391, 0.2391, 0.2391]], "relaxed_in": "r²SCAN+rVV10", "starting_structure": "an ordered model of a disordered alloy, made by putting other elements into a structure from the Materials Project or the Crystallography Open Database and relaxing it with the learned potential PET-OMat"}, "values": {"host_band_gap_eV": 1.03, "stable_charges": [3, 1, -1], "further_charges_may_be_stable": true, "transition_levels": [{"charges": "+3/+1", "above_valence_band_eV": 0.09, "below_conduction_band_eV": 0.94}, {"charges": "+1/-1", "above_valence_band_eV": 0.91, "below_conduction_band_eV": 0.12}]}, "ground_state": {"method": "r²SCAN+rVV10", "program": "our DFT code", "energy_above_hull_meV_per_atom": 8, "magnetic_order": "none"}, "notes_on_the_results": {"notes": ["VASP then relaxed the perfect cell and seven of the defect's structures in HSE06, on the same lattice but without dispersion forces. The perfect cell's atoms hardly moved. The valence-band top is the perfect cell's highest level, moved by HSE06's own step from its k-point to the true top, and the gap of 1.0 eV is HSE06's by our DFT code. The step from the perfect cell's highest filled level to the valence-band top is 0.51 eV, by two HSE06 runs in our DFT code on r²SCAN+rVV10's structures: the perfect supercell at its one k-point, and the crystal's own cell on a k-mesh. Having only one k-point shifts that level, usually downwards through the exact exchange, and counting the step from it cancels that error.", "With r²SCAN+rVV10, VASP also relaxed the states that are stable or nearly so in a larger supercell, of 96 atoms whose images lie 14.6 Å apart, and corrected them likewise. That changed their energies by −0.06 eV at +3, −0.10 eV at +2, −0.18 eV at +1, −0.09 eV at 0 and −0.08 eV at −1. HSE06 wasn't run in that cell, and its energies at those charges are given the same changes.", "As the Fermi level rises through the gap, the defect's charge goes from +3 to +1, then −1. (+3/+1) lies 0.09 eV above the valence-band top and 0.94 eV below the conduction-band bottom. It takes more than one electron at once (negative U), and there the charge +2 lies 0.26 eV higher. (+1/−1) lies 0.91 eV above the valence-band top and 0.12 eV below the conduction-band bottom. It takes more than one electron at once, but there the charge 0 lies 0.09 eV higher, so near that a negative U isn't shown.", "Counting from the valence-band top, the study from r²SCAN+rVV10's energies, in the same gap, has (+1/−1) at 0.81 eV.", "At a charge of +3, its nearest Al (at first 2.47 Å away) moves about 0.65 Å outwards, and its 3 nearest In (at first 2.63 Å away) move about 0.55 Å outwards. At a charge of +1, its nearest Al (at first 2.47 Å away) moves about 0.6 Å outwards, and its 3 nearest In (at first 2.63 Å away) move by 0.1 to 0.4 Å inwards. At a charge of −1, its nearest Al (at first 2.47 Å away) moves about 0.1 Å inwards, and its 3 nearest In (at first 2.63 Å away) move by 0.4 to 0.6 Å inwards.", "The defect's own relaxation in HSE06 gained 0.01 eV at +3, 0.03 eV at +2, 0.02 eV at +1, 0.01 eV at 0, 0.00 eV at −1, 0.01 eV at −2 and 0.00 eV at −3.", "The following capture's numbers are only for information, and aren't settled, since one of its two states isn't counted as stable. At a charge of +3 the defect can capture an electron from the conduction-band bottom, which frees 0.68 eV. The atoms then move, by 8.6 amu^½ Å in mass-weighted distance, and give 0.48 eV to phonons, so the emission peaks at 0.20 eV. By the forces that set off that motion, the phonons' mean energy is 9 meV, and so the Huang–Rhys factor is 52. That makes the band 0.16 eV wide at half its height in the cold, and 0.37 eV at 300 K. The two states' parabolas cross 0.02 eV up, which is the classical barrier to capture without light. Any error in HSE06's gap passes into these energies. This capture is at the level (+3/+2), 0.36 eV above the valence-band top and 0.68 eV below the conduction-band bottom. That isn't among the levels above, since the state at a charge of +2 misses being stable by 0.26 eV where it comes nearest. In that state, with one unpaired electron and 43% of the atoms' spin on two In, its nearest Al (at first 2.47 Å away) moves about 0.55 Å outwards, and its 3 nearest In (at first 2.63 Å away) move by 0.1 to 0.3 Å outwards.", "That near the valence-band top, and at so high a charge, (+3/+1) may not lie in the gap at all, given the error of the correction for the cell's size.", "The remaining notes are on the crystal's structure and ground state.", "At its size, the gap in r²SCAN+rVV10 is typically 20 to 40% too narrow, by our tests, and can be under half the real one."]}, "run_times": {"this_property": ["Our DFT code, r²SCAN single point, 2 runs (8 atoms): 5 s (54 k-points) and 7 s (256 k-points) on 4 vCPUs (AMD EPYC).", "Our DFT code, r²SCAN single point with band energies, 3 runs (8 atoms): from 3 s (5×5×5 k-mesh, bands at 4 k-points) to 12 s (108 k-points, bands at 51 k-points) on 4 vCPUs (AMD EPYC), summing to 20 s.", "Our DFT code, HSE06 single point (8 atoms, 5×5×5 k-mesh): 27 s on 16 vCPUs (AMD EPYC).", "Our DFT code, r²SCAN DFPT Γ-point phonons, permittivity and Born charges with their ground state (8 atoms, 256 k-points, 256-point k-mesh for the density and further k-points of its own for the field's response): 51 s on 16 vCPUs (AMD EPYC).", "pydefect, finite-size charge corrections, 34 runs: 1 to 4 s each on 4 vCPUs, summing to 81 s.", "Our DFT code, HSE06 single point of the perfect supercell for the step to the valence-band top (48 atoms, 1 k-point): 17 s on 16 vCPUs (Intel Xeon).", "Our DFT code, HSE06 single point with band edges for the step to the valence-band top (8 atoms, 125 k-points): 13 s on 16 vCPUs (Intel Xeon).", "Its runs, timed or not, include those on the perfect crystal, and the semilocal search for the defect's structures."]}}